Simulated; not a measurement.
{"formula": "BaPt2S3", "space_group": "P4_12_12", "property": "surface energy and band edges", "of": {"face": "(1 0 1)", "termination": "half a plane of Pt, with Ba at 0.27 Å beneath it as cut"}, "method": {"name": "r²SCAN on a slab, with HSE06 for the band edges that are marked so", "program": "dft", "known_error": "In our tests on ten faces, ionisation energies were on average 0.4 eV off in HSE06 and 0.8 in r²SCAN, and up to 1.1 and 1.7 too low (MgO), and seven faces' affinities 0.3 and 0.4 eV off on average, and up to 0.9 and 1.2; the surface energy is untested."}, "notes": ["The band edges are the crystal's own, and leave out the face's states in the gap.", "The cut leaves half of one plane on each side, and a face that ends in a whole plane can have very different values.", "The cut breaks 8.3 Ba–S (3.19 to 3.52 Å) and 4.2 Pt–S (2.30 to 2.35 Å) bonds per nm², for the two new faces together.", "The slab is bare and stoichiometric. A learned potential (PET-OMat) chose its cut and starting positions, from which r²SCAN relaxed it, with its middle held. A reconstruction may have been missed.", "The values leave out spin–orbit coupling.", "The remaining notes are on the crystal's structure and ground state.", "The gap in r²SCAN is typically 20 to 30% too narrow, by our tests."], "caution": "Some of these results are doubtful; see the notes after them.", "values": {"surface_energy_J_per_m2": 0.98, "ionisation_energy_eV": 3.96, "electron_affinity_eV": 2.71, "ionisation_energy_hse06_eV": 4.32, "electron_affinity_hse06_eV": 2.25, "gap_at_face_eV": 0.15, "empty_surface_states_below_conduction_bottom_eV": 1.1, "tensile_surface_stress_averaged_over_directions_N_per_m": 0.5, "outer_atoms_move_out_from_slab_middle_A": {"Pt": -0.23}}, "structure": {"cell": {"a": 6.815, "c": 12.387}, "sites": [["Ba", "4a", 0.1768, 0.1768, 0], ["Pt", "8b", 0.0062, 0.25, 0.3749], ["S", "4a", 0.7444, 0.7444, 0], ["S", "8b", 0.165, 0.256, 0.7461]], "relaxed_in": "r²SCAN", "starting_structure": "a measured one from the Crystallography Open Database", "slab": {"atoms": 72, "thickness_A": 17.9, "surface_cell": {"a": 6.82, "b": 14.14, "gamma": 90.0}}}, "ground_state": {"method": "r²SCAN", "program": "dft", "energy_above_hull_meV_per_atom": 0, "magnetic_order": "none"}, "notes_on_the_results": {"notes": ["Another cut of this face, which the learned potential puts about as low or lower, wasn't calculated to the end or failed a check."]}, "run_times": {"this_property": ["The learned potential PET-OMat, first guess at the structure, which DFT may not use (24 atoms): 9 s on 4 vCPUs (AMD EPYC).", "The learned potential PET-OMat, screening and relaxations of candidate slabs, 3 runs (at most 128 atoms): from 68 s (1 face) to 8.0 min (12 faces) on 16 vCPUs (Intel Xeon), summing to 11 min.", "r²SCAN single point, 27 runs: from 17 s (24 atoms, 9 k-points, cell with vacuum) to 9.3 min (144 atoms, 16 k-points, cell with vacuum) on 16 vCPUs (AMD EPYC), summing to 47 min.", "r²SCAN single point, 3 runs (24 atoms): from 31 s (75 k-points) to 36 s (30 k-points) on 4 vCPUs (AMD EPYC), summing to 1.7 min.", "r²SCAN relaxation in a fixed cell, 13 runs (cell with vacuum): from 49 s (24 atoms, 9 k-points, 11 steps) to 4.2 min (72 atoms, 18 k-points, 8 steps) on 16 vCPUs, summing to 24 min.", "r²SCAN single point with band energies, 4 runs (cell with vacuum): from 3.5 min (48 atoms, 64 k-points, bands at 20 k-points) to 4.9 min (72 atoms, 40 k-points, bands at 14 k-points) on 16 vCPUs (AMD EPYC), summing to 16 min.", "r²SCAN single point with band energies, 2 runs (24 atoms, bands at 1 k-point): 18 s (18 k-points) and 21 s (32 k-points) on 4 vCPUs (AMD EPYC).", "HSE06 single point with band energies (24 atoms, 32 k-points, bands at 3 k-points): 64 s on 32 vCPUs (AMD EPYC).", "HSE06 single point, 4 runs (cell with vacuum): from 60 s (24 atoms, 9 k-points) to 4.2 min (48 atoms, 6 k-points) on 16 vCPUs (AMD EPYC), summing to 12 min.", "Together these used 30 vCPU-hours.", "These runs were for 8 cuts of its faces together."]}}